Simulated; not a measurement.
{"formula": "Mn2SnF8", "space_group": "C2/m", "property": "refractive index and optical absorption", "method": {"name": "r²SCAN+U by independent particles, moved to HSE06's gap, without excitons, local fields, phonons or spin–orbit coupling", "program": "dft", "known_error": "We have no test on magnets, and in our tests on 54 other crystals with direct gaps over 1.2 eV, it missed the refractive index measured below the gap by 3% on average."}, "notes": ["In a magnet one shift for all transitions is crude, and those within an ion's own shell, which colour many such crystals, are missing.", "The onsets share the error of HSE06's gap. We have no test on such magnets, and in our tests on 44 magnetic insulators of 3d metals HSE06 missed the measured gap by 0.7 eV on average.", "The remaining notes are on the crystal's structure and ground state.", "In our tests on five chlorides and bromides, the gap in r²SCAN with a U was up to 1.5 eV too narrow. We have tested no fluoride, whose gap may be several eV too narrow.", "r²SCAN+U can choose the wrong magnetic order, or give one to a crystal that really has none."], "structure": {"cell": {"a": 9.193, "b": 7.054, "c": 4.43, "beta": 104.09}, "sites": [["Mn", "4i", 0.3584, 0, 0.6703], ["Sn", "2a", 0, 0, 0], ["F", "4i", 0.1388, 0, 0.7296], ["F", "4i", 0.4075, 0, 0.2171], ["F", "8j", 0.1289, 0.1998, 0.2443]], "relaxed_in": "r²SCAN+U (U = 1.7 eV on Mn)", "starting_structure": "a calculated one from the Alexandria database"}, "values": {"refractive_index_at_long_wavelengths": 1.52, "electronic_permittivity": 2.32, "refractive_index_at_589_nm": 1.54, "refractive_index_at_589_nm_by_polarisation": {"at 26° from c": 1.52, "along b": 1.54, "at 12° from a": 1.55}, "birefringence_at_long_wavelengths": 0.025, "birefringence_at_589_nm": 0.027, "abbe_number": 54, "onset_of_direct_absorption_at_1_per_μm_eV": 4.61, "onset_above_band_gap_eV": 0.61, "onset_of_direct_absorption_at_10_per_μm_eV": 5.78, "direct_absorption_at_589_nm_per_μm": 0, "efficiency_of_an_ideal_solar_cell_0.5_μm_thick_by_direct_absorption_percent": 0.0}, "ground_state": {"method": "r²SCAN+U", "program": "dft", "energy_above_hull_meV_per_atom": 44, "magnetic_order": "antiferromagnetic"}, "notes_on_the_results": {"notes": ["Every transition is moved up by 1.09 eV, which makes the least direct gap 4.01 eV, as in HSE06. That is also its band gap, to within 0.02 eV.", "The transition across r²SCAN+U's least direct gap is forbidden or nearly so: its Kane energy 2|p|²/m is under 0.01 eV. The first transition at that point whose mean Kane energy is 1 eV or more lies 2.73 eV higher.", "Direct absorption that is under 1 per μm, but can still matter in a thick piece, begins at the least direct gap of 4.01 eV.", "Some polarisation reaches 1 per μm at 4.41 eV, and at 5.28 eV all of them do, a spread of 0.86 eV. The first polarisation lies at 3° from a and the last at 26° from c, 80° apart.", "Up to 11 eV, the mean ε₂, smoothed by 0.1 eV, has peaks of 0.57 at 5.9 eV and 0.95 at 8.1 eV."]}, "run_times": {"this_property": ["HSE06 single point with band energies (22 atoms, 36 k-points, bands at 6 k-points, spin-polarised): 71 s on 16 vCPUs (AMD EPYC).", "r²SCAN+U single point with independent-particle optics, 2 runs (22 atoms, 144 k-points, spin-polarised): 44 s (1 k-point for the optics, 54 empty bands) and 24 min (82 empty bands, k·p interpolation between the k-points) on 16 vCPUs (AMD EPYC).", "Together these used 6.9 vCPU-hours."]}}